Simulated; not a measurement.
{"material": "amorphous CaO on 4H-SiC", "family": "amorphous insulators on GaN and silicon carbide", "design": {"channel": "4H-SiC", "host": "Ca", "guest": null, "share": 0.2, "nitrogen": 0}, "what": "one cell of amorphous CaO", "formula": "Ca56O56", "method": "Quenched from the melt with the learned potential PET-MAD, which also gave the vibrations, and relaxed with its cell in r²SCAN (our DFT code). The gap with vibrations is from one snapshot, so its difference from the gap at rest is noisy. A gap is at Γ. It passes over one filled level for every 20 anions, and up to as many empty ones that are spread over fewer than ten atoms. The optical permittivity is from r²SCAN in VASP.", "check_against_measurements": {"summary": "Barriers for holes were compared with 18 photoemission values from three groups, mostly of simple oxides on GaN. A change of insulator within one group's values was 0.63 eV off, against 1.03 eV for predicting no change, but among the metal oxides alone it was hardly better than predicting no change. Barriers for electrons failed the same check (1.6 eV off, no better than no change), and oxynitrides, the interface's own dipole and the other properties are unchecked.", "properties": {"barrier for holes": {"bar": "missed, with an error in a change of 0.63 eV, where 0.5 was allowed and predicting no change gives 1.03", "least_change_taken_as_resolved": "0.65 eV"}}, "failed": {"barrier for electrons": "an error in a change of 1.63 eV, against a bar of 0.50 and 1.60 for predicting no change"}}, "known_limit": "Against 12 measured cases on GaN and SiC, ten of this method's conduction edges were within about 0.8 eV, as often high as low. MgO's was about 3 eV too low, and that of an oxide of Al and Ti 1.5 eV too high. So a change in the barrier for electrons between insulators was no better than predicting none.", "caveats": ["By our own rule, a cell is partly crystallised if its cations' strongest Bragg peak is over half a perfect crystal's. Glassy ones have 0.15 to 0.4 of it, and some lie between.", "The hybrid's gaps of these glasses can miss those of real films by about 2 eV either way. Silica's is 9.9 eV against a measured 8.9 (Afanas'ev and Stesmans, 2000), and MgO's barriers on GaN are 2.3 eV for holes and 0.1 for electrons, against a measured 1.2 and 2.8 (Supardan and colleagues, 2019)."], "quench_ps": 14.4, "partly_crystallised": false, "gap_ev": {"r2scan": 3.036, "hse06": 3.956, "dielectric_dependent_pbe0": 5.166, "dielectric_dependent_pbe0_with_vibrations": 4.811}, "cations": {"Ca": {"anions_around": 4.964, "median_bond_angstrom": 2.332}}, "largest_force_left_ev_angstrom": 0.012, "structure_from_learned_potential": {"lattice_angstrom": [[12.253, 0.0, 0.0], [0.0, 12.253, 0.0], [0.0, 0.0, 12.253]], "sites_fractional": [["Ca", 0.1008, 0.6725, 0.6067], ["Ca", 0.494, 0.6626, 0.4979], ["Ca", 0.9746, 0.7031, 0.1394], ["Ca", 0.8923, 0.044, 0.64], ["Ca", 0.7662, 0.164, 0.1014], ["O", 0.3659, 0.2434, 0.3248], ["O", 0.7197, 0.9012, 0.2591], ["O", 0.0275, 0.9501, 0.5272], ["Ca", 0.8153, 0.8014, 0.6936], ["O", 0.9108, 0.0684, 0.0145], ["O", 0.5234, 0.732, 0.3252], ["Ca", 0.5798, 0.4275, 0.6407], ["Ca", 0.2944, 0.4651, 0.6415], ["O", 0.5989, 0.7101, 0.0969], ["O", 0.4664, 0.9235, 0.005], ["Ca", 0.8025, 0.9567, 0.91], ["O", 0.299, 0.7349, 0.2182], ["O", 0.5804, 0.0516, 0.4522], ["O", 0.5362, 0.4548, 0.2303], ["Ca", 0.0992, 0.9601, 0.7177], ["Ca", 0.4128, 0.2031, 0.6973], ["Ca", 0.7558, 0.6048, 0.5107], ["Ca", 0.6946, 0.4027, 0.1574], ["Ca", 0.4143, 0.3418, 0.1539], ["O", 0.603, 0.227, 0.1602], ["O", 0.4449, 0.5703, 0.6769], ["Ca", 0.7549, 0.0201, 0.4063], ["O", 0.8288, 0.5706, 0.1173], ["Ca", 0.134, 0.4056, 0.1252], ["Ca", 0.2247, 0.1545, 0.934], ["O", 0.0845, 0.5263, 0.981], ["Ca", 0.0514, 0.6718, 0.8797], ["O", 0.0555, 0.2836, 0.5014], ["O", 0.9403, 0.9049, 0.7931], ["O", 0.0287, 0.1346, 0.7326], ["O", 0.3309, 0.6981, 0.9486], ["Ca", 0.5393, 0.1685, 0.3202], ["O", 0.5431, 0.2861, 0.5087], ["Ca", 0.8697, 0.9426, 0.1744], ["O", 0.4569, 0.8101, 0.7776], ["Ca", 0.502, 0.1017, 0.0619], ["O", 0.6447, 0.7268, 0.5903], ["Ca", 0.8956, 0.286, 0.6357], ["Ca", 0.4981, 0.7542, 0.9556], ["Ca", 0.9025, 0.4627, 0.9714], ["O", 0.09, 0.2704, 0.9847], ["Ca", 0.2847, 0.8814, 0.9843], ["O", 0.4525, 0.0189, 0.2354], ["Ca", 0.3487, 0.9367, 0.6999], ["Ca", 0.1307, 0.4049, 0.8449], ["O", 0.9029, 0.0999, 0.2659], ["O", 0.1365, 0.7227, 0.4394], ["O", 0.2799, 0.0821, 0.6014], ["O", 0.8751, 0.6146, 0.8636], ["O", 0.5098, 0.0414, 0.6932], ["Ca", 0.6981, 0.7118, 0.2624], ["Ca", 0.1526, 0.2062, 0.6336], ["O", 0.7758, 0.4366, 0.6048], ["Ca", 0.9579, 0.781, 0.4322], ["O", 0.6612, 0.0727, 0.9646], ["O", 0.9164, 0.6755, 0.6023], ["Ca", 0.2872, 0.1094, 0.2106], ["O", 0.1145, 0.779, 0.0327], ["O", 0.6831, 0.8083, 0.8497], ["Ca", 0.563, 0.9571, 0.8446], ["Ca", 0.7628, 0.6971, 0.9865], ["O", 0.9568, 0.3772, 0.7933], ["Ca", 0.2231, 0.6267, 0.0734], ["Ca", 0.8965, 0.5252, 0.7115], ["Ca", 0.9328, 0.2526, 0.3632], ["O", 0.8046, 0.1908, 0.4969], ["O", 0.3506, 0.1979, 0.0546], ["O", 0.203, 0.8073, 0.6783], ["Ca", 0.2012, 0.323, 0.3883], ["O", 0.397, 0.8742, 0.5091], ["O", 0.1615, 0.0188, 0.0935], ["Ca", 0.9401, 0.2079, 0.8751], ["Ca", 0.049, 0.0259, 0.3671], ["Ca", 0.7075, 0.356, 0.4477], ["Ca", 0.5789, 0.6874, 0.7429], ["O", 0.2912, 0.4751, 0.4565], ["O", 0.8089, 0.3699, 0.2984], ["O", 0.7614, 0.9398, 0.5759], ["Ca", 0.6805, 0.2368, 0.8688], ["O", 0.5939, 0.5149, 0.4722], ["O", 0.7922, 0.3141, 0.0037], ["O", 0.2991, 0.4829, 0.1681], ["O", 0.2226, 0.9864, 0.8536], ["O", 0.8397, 0.6594, 0.3599], ["O", 0.2314, 0.9813, 0.3441], ["Ca", 0.0354, 0.9325, 0.9675], ["Ca", 0.5674, 0.8881, 0.1658], ["Ca", 0.4576, 0.4101, 0.3973], ["Ca", 0.4589, 0.6159, 0.1938], ["O", 0.9986, 0.8638, 0.2711], ["O", 0.263, 0.31, 0.7392], ["O", 0.56, 0.2871, 0.7497], ["O", 0.1634, 0.5635, 0.7381], ["O", 0.7927, 0.1636, 0.7478], ["O", 0.0981, 0.2682, 0.2508], ["Ca", 0.9087, 0.5177, 0.2767], ["Ca", 0.3919, 0.8562, 0.3261], ["O", 0.0746, 0.5636, 0.2199], ["Ca", 0.2152, 0.601, 0.3296], ["Ca", 0.2064, 0.8774, 0.5025], ["Ca", 0.5794, 0.9057, 0.5652], ["Ca", 0.3858, 0.062, 0.4602], ["Ca", 0.1644, 0.863, 0.2076], ["Ca", 0.0343, 0.1555, 0.1229], ["Ca", 0.6456, 0.1539, 0.6106], ["Ca", 0.3147, 0.6853, 0.7689], ["O", 0.8778, 0.8282, 0.0328]]}, "structure_after_r2scan": {"lattice_angstrom": [[12.229, -0.035, 0.17], [-0.035, 12.159, 0.222], [0.17, 0.222, 12.361]], "sites_fractional": [["Ca", 0.1011, 0.6814, 0.6159], ["Ca", 0.5094, 0.669, 0.4839], ["Ca", 0.9427, 0.7021, 0.1654], ["Ca", 0.8726, 0.0576, 0.6562], ["Ca", 0.7503, 0.1348, 0.0912], ["O", 0.3762, 0.232, 0.3321], ["O", 0.7126, 0.0048, 0.2434], ["O", 0.9274, 0.9288, 0.5247], ["Ca", 0.8176, 0.8153, 0.6789], ["O", 0.9119, 0.059, 0.0295], ["O", 0.5458, 0.7197, 0.3007], ["Ca", 0.5846, 0.4405, 0.644], ["Ca", 0.3051, 0.4693, 0.6196], ["O", 0.5744, 0.7054, 0.0701], ["O", 0.4295, 0.9649, 0.9224], ["Ca", 0.797, 0.9243, 0.9304], ["O", 0.2962, 0.7328, 0.206], ["O", 0.5891, 0.0681, 0.4592], ["O", 0.551, 0.4573, 0.2231], ["Ca", 0.0941, 0.9597, 0.7188], ["Ca", 0.4311, 0.2462, 0.7358], ["Ca", 0.769, 0.6003, 0.5094], ["Ca", 0.7071, 0.3753, 0.151], ["Ca", 0.4301, 0.3333, 0.1473], ["O", 0.5936, 0.2223, 0.1355], ["O", 0.4554, 0.5776, 0.6578], ["Ca", 0.777, 0.0307, 0.4197], ["O", 0.8182, 0.54, 0.1241], ["Ca", 0.1467, 0.4125, 0.1089], ["Ca", 0.2244, 0.1555, 0.9528], ["O", 0.0907, 0.5339, 0.969], ["Ca", 0.0314, 0.6968, 0.8883], ["O", 0.0689, 0.2857, 0.5006], ["O", 0.9459, 0.8827, 0.8161], ["O", 0.0191, 0.1351, 0.7251], ["O", 0.3225, 0.7254, 0.9345], ["Ca", 0.5621, 0.1054, 0.2824], ["O", 0.5116, 0.2971, 0.5539], ["Ca", 0.8785, 0.9525, 0.1884], ["O", 0.4709, 0.8247, 0.7398], ["Ca", 0.4963, 0.0858, 0.0357], ["O", 0.6632, 0.7348, 0.579], ["Ca", 0.9075, 0.2963, 0.639], ["Ca", 0.4928, 0.7901, 0.9357], ["Ca", 0.9158, 0.457, 0.9765], ["O", 0.09, 0.2744, 0.9856], ["Ca", 0.2753, 0.8928, 0.9933], ["O", 0.462, 0.984, 0.1929], ["Ca", 0.3426, 0.9622, 0.745], ["Ca", 0.1388, 0.4187, 0.8328], ["O", 0.9404, 0.0889, 0.2949], ["O", 0.14, 0.7324, 0.4472], ["O", 0.2534, 0.0506, 0.5932], ["O", 0.8698, 0.6109, 0.8792], ["O", 0.4854, 0.0775, 0.685], ["Ca", 0.6754, 0.5867, 0.2762], ["Ca", 0.1594, 0.203, 0.6346], ["O", 0.7767, 0.4354, 0.6048], ["Ca", 0.9557, 0.7553, 0.4323], ["O", 0.6651, 0.0615, 0.9491], ["O", 0.9152, 0.6693, 0.6074], ["Ca", 0.2999, 0.0916, 0.2187], ["O", 0.0873, 0.7866, 0.0415], ["O", 0.6782, 0.7985, 0.8536], ["Ca", 0.5889, 0.9723, 0.8049], ["Ca", 0.7391, 0.6727, 0.9953], ["O", 0.9638, 0.3844, 0.7924], ["Ca", 0.213, 0.6379, 0.0643], ["Ca", 0.8781, 0.5281, 0.7263], ["Ca", 0.9414, 0.2465, 0.3759], ["O", 0.8114, 0.1879, 0.5112], ["O", 0.3512, 0.1951, 0.064], ["O", 0.2021, 0.8158, 0.684], ["Ca", 0.2017, 0.3278, 0.3743], ["O", 0.4219, 0.8329, 0.4827], ["O", 0.1632, 0.0264, 0.1002], ["Ca", 0.9418, 0.2126, 0.8791], ["Ca", 0.0502, 0.9893, 0.3943], ["Ca", 0.7086, 0.3448, 0.4563], ["Ca", 0.5847, 0.6925, 0.7331], ["O", 0.3003, 0.4744, 0.434], ["O", 0.8022, 0.3528, 0.3062], ["O", 0.7106, 0.973, 0.6582], ["Ca", 0.6866, 0.2503, 0.88], ["O", 0.6131, 0.511, 0.4496], ["O", 0.8096, 0.2985, 0.007], ["O", 0.3114, 0.4812, 0.14], ["O", 0.1937, 0.9956, 0.8628], ["O", 0.8485, 0.6311, 0.3459], ["O", 0.2311, 0.9606, 0.3382], ["Ca", 0.0443, 0.9516, 0.9683], ["Ca", 0.6275, 0.8461, 0.1785], ["Ca", 0.4649, 0.4016, 0.3915], ["Ca", 0.4486, 0.612, 0.1696], ["O", 0.9887, 0.8482, 0.2796], ["O", 0.2647, 0.3149, 0.7299], ["O", 0.5632, 0.3388, 0.7933], ["O", 0.1875, 0.5637, 0.7182], ["O", 0.7902, 0.1922, 0.7499], ["O", 0.0721, 0.3106, 0.2476], ["Ca", 0.9283, 0.4832, 0.268], ["Ca", 0.4004, 0.8457, 0.3042], ["O", 0.0798, 0.5756, 0.2132], ["Ca", 0.2111, 0.6106, 0.3306], ["Ca", 0.2526, 0.878, 0.5095], ["Ca", 0.5599, 0.9075, 0.5704], ["Ca", 0.417, 0.1326, 0.5058], ["Ca", 0.1545, 0.8557, 0.2112], ["Ca", 0.0308, 0.1665, 0.1366], ["Ca", 0.6501, 0.1535, 0.6203], ["Ca", 0.3209, 0.6927, 0.7561], ["O", 0.8043, 0.8167, 0.0885]]}, "run_times": ["r²SCAN and HSE06 on the channel's crystal in our DFT code (8 atoms): 8 s on 16 vCPUs (Intel Xeon).", "melt, quench and vibrations of the glass with PET-MAD, 6 runs (112 atoms): 1,870 to 2,284 s each on 4 vCPUs (AMD EPYC).", "r²SCAN relaxation of the glass in our DFT code, 6 runs (112 atoms): 133 to 741 s each on 16 vCPUs (AMD EPYC).", "levels of the glass in our DFT code, once with HSE06 and twice with dielectric-dependent PBE0, 6 runs (112 atoms): 326 to 710 s each on 16 vCPUs (AMD EPYC, Intel Xeon).", "melt and quench of the insulator on the channel with PET-MAD, 10 runs (284 atoms): 600 to 3,701 s each on 16 vCPUs (AMD EPYC, Intel Xeon).", "r²SCAN relaxation of the stack in our DFT code, 10 runs (380 atoms): 339 to 918 s each on 16 vCPUs (AMD EPYC, Intel Xeon)."]}